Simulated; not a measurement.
{"formula": "Na3Sr3GaAs4", "space_group": "P6_3mc", "property": "refractive index and optical absorption", "method": {"name": "r²SCAN+rVV10 by independent particles, moved to HSE06's gap, without excitons, local fields, phonons or spin–orbit coupling", "program": "dft", "known_error": "In our tests on 54 crystals with direct gaps over 1.2 eV, it missed the refractive index measured below the gap by 3% on average, while Abbe numbers were about a quarter too high, and absorption near the edge was often only half the measured."}, "notes": ["The onsets share the error of HSE06's gap. In our tests on 150 semiconductors to which it gave 1 to 4 eV, HSE06 missed the measured gap by 0.3 eV on average, and was up to about 1 eV too narrow in ionic ones."], "caution": "Some of these results are doubtful; see the notes after them.", "structure": {"cell": {"a": 9.558, "c": 7.522}, "sites": [["Na", "6c", 0.1354, 0.8646, 0], ["Sr", "6c", 0.4782, 0.5218, 0.3306], ["Ga", "2b", "1/3", "2/3", 0.7042], ["As", "2b", "1/3", "2/3", 0.0473], ["As", "6c", 0.1887, 0.8113, 0.6098]], "relaxed_in": "r²SCAN+rVV10", "starting_structure": "a measured one from the Crystallography Open Database"}, "values": {"refractive_index_at_long_wavelengths": 2.76, "electronic_permittivity": 7.63, "refractive_index_at_589_nm": 3.17, "refractive_index_at_589_nm_by_polarisation": {"across c": 3.18, "along c": 3.14}, "birefringence_at_long_wavelengths": 0.052, "birefringence_at_589_nm": 0.039, "abbe_number": null, "onset_of_direct_absorption_at_1_per_μm_eV": 1.29, "onset_above_band_gap_eV": 0.22, "onset_of_direct_absorption_at_10_per_μm_eV": 2.53, "direct_absorption_at_589_nm_per_μm": 3.4, "efficiency_of_an_ideal_solar_cell_0.5_μm_thick_by_direct_absorption_percent": 27.1}, "ground_state": {"method": "r²SCAN+rVV10", "program": "dft", "energy_above_hull_meV_per_atom": 0, "magnetic_order": "none"}, "notes_on_the_results": {"notes": ["Every transition is moved up by 0.32 eV, which makes the least direct gap 1.07 eV, as in HSE06. That is also its band gap.", "The transition across r²SCAN+rVV10's least direct gap, at Γ, is allowed: its Kane energy 2|p|²/m is 1.10 eV, as a mean over polarisations (0.00 across c and 3.3 along c).", "Some polarisation reaches 1 per μm at 1.10 eV, and at 1.35 eV all of them do, a spread of 0.25 eV. By axis, it is first reached at 1.35 eV across c and 1.10 eV along c.", "Up to 8 eV, the mean ε₂, smoothed, has a peak of 12 at 4.2 eV.", "Light of 589 nm lies above the direct gap, so the index there is the real part of a complex one, which we haven't tested and which can change fast with the wavelength. The mean index rises by 0.6249 from 656 to 486 nm, for an Abbe number of 3.5, which doesn't count, since the crystal absorbs at or near those wavelengths.", "Sunlight (AM1.5G) offers 45.0 mA/cm² above the band gap of 1.07 eV, of which a film 500 nm thick on a mirror, with no reflection at its front, absorbs 38.2. With only the radiative loss of a perfect absorber with that gap, a film's efficiency would be 27.1%.", "The remaining notes are on the crystal's structure and ground state.", "At its size, the gap in r²SCAN+rVV10 is typically 20 to 40% too narrow, by our tests, and can be under half the real one."]}, "run_times": {"this_property": ["HSE06 single point with band energies (22 atoms, 36 k-points, bands at 1 k-point): 73 s on 32 vCPUs (AMD EPYC).", "r²SCAN+rVV10 single point with independent-particle optics (22 atoms, 80 k-points, 137 empty bands): 18 min on 4 vCPUs (AMD EPYC).", "r²SCAN+rVV10 single point with independent-particle optics (22 atoms, 80 k-points, 1 k-point for the optics, 64 empty bands): 31 s on 16 vCPUs (AMD EPYC).", "Together these used 2.0 vCPU-hours."]}}